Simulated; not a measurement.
{"property": "how strain changes a hop's barrier", "host": "hexagonal La2O3", "formula": "La2O3", "defect": "an interstitial F", "symbol": "F_i", "method": "Plane-wave PAW DFT, in a supercell of 120 sites with one k-point away from Γ, Gaussian smearing of 0.01 eV and no symmetry, at 0 K and without vibrations, dispersion or spin–orbit coupling. The starts are the lowest form and the highest saddle of the lowest path for long-range travel that a search with elastic bands had found in r²SCAN, without strain and with an older build. r²SCAN relaxed the atoms to 0.005 eV/Å without strain, and to 0.01 at each strain of the series. The saddle, to twice those forces, came from a minimum-mode search that tested its curvature and order once but not its ends, and was mostly followed by relaxations across that mode and our own Newton steps along it. HSE06 and PBEsol each moved the atoms again, without strain. Each method has its own lattice and elastic constants, and its cutoff's middle is 570 eV in r²SCAN, 510 eV in HSE06 and 510 eV in PBEsol. Each relaxed cell was searched for lower electronic states. A strained one starts from the unstrained structure and magnetic order, so another form may come lower under strain. Dipoles come from the stress less the perfect supercell's, averaged over the defect's own symmetry. Charged formation energies have Kumagai and Oba's correction, with r²SCAN's static permittivity and its slope in the strain. Their dipoles take the band edge's own slope, in place of the program's estimated offset. A barrier is a plain difference of energies.", "known_error": "This kind missed its check against measurements. The main methods missed five measured migration volumes, all small, by 93% of their mean size on average. Only one was in a host with a gap, germanium, where r²SCAN has the right sign but over twice the size. No saddle's anisotropy was checked. A migration volume can depend on the supercell's size, mostly in oxides and Ge. In r²SCAN a larger supercell changed 13 of 77 migration volumes by over 10% and 0.5 Å³, with a median of 19% among those. Ten of them were among the 32 in oxides, and two among the five in Ge.", "definitions": "Strain and stress are positive in tension. The conventional cell's a lies along x and its b in the plane of x and y, and tensors are listed as xx, yy, zz, yz, xz and xy. The elastic dipole is minus the formation energy's slope in the strain, with the atoms' chemical potentials fixed. The relaxation volume is that energy's slope in the pressure, where 1 Å³ is 6.24 meV/GPa. It's the crystal's change of volume at a fixed number of sites. An atom's listed neighbours are only its nearest, and may leave out bonds that are over about a tenth longer. A charged defect's values depend on where its electrons go, and have the Fermi level tied to the valence band's top unless they name the conduction band. Where a strain splits either edge, dipoles and slopes take its mean. In this host two valleys of the valence band's top are nearly level, so its slope is a blend of theirs. The barrier is the saddle's energy over the lowest form's, which needn't lie beside it, and leaves out the defect's formation. The migration dipole is the saddle's less the mean over the lowest form's orientations, and a positive migration volume means that pressure raises the barrier. Under biaxial strain the crystal is a film on the named plane with a free face, and under uniaxial stress a bar along the named direction with free sides, both by linear elasticity. Slopes are for the printed orientation under each equivalent plane or direction. The series takes at each sign the one that lowers the energy most, as if the defect could turn, and does so for the form and the saddle separately, so it gives the easiest copy of this hop, which needn't be enough for long-range travel. The barrier's slopes hold only while a strain splits the lowest form's orientations by less than kT.", "notes": ["This charge needn't be the stable one at a given Fermi level.", "Without strain, one such path runs only within one plane, or any equivalent one, and the search found none as low that spreads further."], "host_crystal": {"space_group": "P-3m1", "a_b_c_Å": {"r²SCAN": [3.935, 3.935, 6.127], "HSE06": [3.919, 3.919, 6.139], "PBEsol": [3.906, 3.906, 6.041]}, "volume_per_atom_Å3": {"r²SCAN": 16.43, "HSE06": 16.33, "PBEsol": 15.97}, "bulk_modulus_GPa": {"r²SCAN": 116, "HSE06": 117, "PBEsol": 117}, "elastic_constants_in_r²SCAN_GPa": {"C11": 212, "C12": 127, "C13": 85, "C14": 31, "C24": -31, "C33": 134, "C44": 64, "C56": 31, "C66": 43}, "band_gap_eV": {"r²SCAN": 4.23, "HSE06": 5.28, "PBEsol": 3.77}, "gap_under_pressure_meV_per_GPa": {"r²SCAN": 1.8, "HSE06": 5.2, "PBEsol": 2.1}}, "lowest_form": {"charge": -1, "net_spin_μB": 0, "structure_in_r²SCAN": {"point_group_within_0.1_Å": "-3m", "in_words": "One F lies between the sites, with 6 O at 2.58 Å, 6 La at 2.67 to 2.68 Å and 2 O at 3.06 Å.", "nearest_atoms_Å": ["F 0.00 0.00 0.00", "O 2.07 1.20 -0.95", "O 0.00 -2.39 -0.95", "O 2.07 -1.20 0.95", "O -2.07 -1.20 0.95", "O 0.00 2.39 0.95", "O -2.07 1.20 -0.95", "La -1.92 1.11 1.50", "La 1.92 -1.11 -1.50", "La 0.00 2.22 -1.49", "La -1.92 -1.11 -1.50", "La 0.00 -2.22 1.50", "La 1.92 1.11 1.50", "O 0.00 0.00 -3.06", "O 0.00 0.00 3.06"]}, "Bader_charges_and_volumes_in_r²SCAN": "F -0.82 e and 10.3 Å³; the perfect host's La +2.09 e and 18.8 Å³; the perfect host's O -1.39 e and 14.8 Å³", "elastic_dipole_eV": {"r²SCAN": [6.9, 6.9, 0.8, 0.0, 0.0, 0.0], "HSE06": [6.8, 6.8, 1.8, 0.0, 0.0, 0.0], "PBEsol": [5.9, 5.9, 1.8, 0.0, 0.0, 0.0]}, "relaxation_volume_Å3": {"r²SCAN": 4.2, "HSE06": 5.1, "PBEsol": 4.4}, "relaxation_volume_with_the_Fermi_level_at_the_conduction_band_Å3": {"r²SCAN": 3.9, "HSE06": 4.3, "PBEsol": 4.0}}, "saddle": {"charge": -1, "net_spin_μB": 0, "structure_in_r²SCAN": {"point_group_within_0.1_Å": "2/m", "in_words": "One F lies between the sites, with 2 La at 2.27 Å and 2 O at 2.55 Å. One O lies between the sites, with 4 La at 2.32 to 2.43 Å, 1 F at 2.55 Å and 1 O at 2.76 Å. A second has the same distances. A site of O, which in the perfect crystal has 4 neighbours at a mean 2.39 Å, is empty, with 3 La at 2.40 to 2.53 Å and 1 La at 2.85 Å from its middle. A second has the same distances. The host's other largest moves are O by 0.45 Å, O by 0.45 Å, La by 0.40 Å and La by 0.40 Å.", "nearest_atoms_Å": ["O -1.09 0.64 2.21", "F 0.00 0.00 0.00", "O 1.09 -0.64 -2.21", "La 1.01 -0.57 1.96", "La -1.01 0.57 -1.96", "La 0.98 -2.87 -1.58", "La -0.98 2.87 1.58", "La 2.97 0.57 -1.59", "La -2.97 -0.57 1.59", "La -1.03 0.59 4.59", "La 1.03 -0.59 -4.59", "O 3.34 -1.90 -3.19", "O -3.34 1.90 3.20"]}, "Bader_charges_and_volumes_in_r²SCAN": "F -0.81 e and 13.9 Å³; O -1.35 e and 12.4 Å³; O -1.35 e and 12.4 Å³", "elastic_dipole_eV": {"r²SCAN": [16.4, 13.4, 20.8, 0.8, -1.4, -2.6], "HSE06": [16.8, 13.4, 21.5, 0.9, -1.6, -3.0], "PBEsol": [15.2, 12.3, 22.4, 0.7, -1.1, -2.5]}, "relaxation_volume_Å3": {"r²SCAN": 25.8, "HSE06": 26.1, "PBEsol": 26.5}, "relaxation_volume_with_the_Fermi_level_at_the_conduction_band_Å3": {"r²SCAN": 25.5, "HSE06": 25.2, "PBEsol": 26.2}}, "hop": {"largest_moves_between_its_ends": "F by (-2.0, -3.4, 0.0) Å", "barrier_eV": {"r²SCAN": 1.25, "HSE06": 0.99, "PBEsol": 1.24}, "migration_dipole_eV": {"r²SCAN": [9.5, 6.5, 20.0, 0.8, -1.4, -2.6], "HSE06": [10.0, 6.6, 19.7, 0.9, -1.6, -3.0], "PBEsol": [9.3, 6.4, 20.7, 0.7, -1.1, -2.5]}, "migration_volume_Å3": {"r²SCAN": 21.6, "HSE06": 21.0, "PBEsol": 22.1}, "slopes_of_the_barrier": {"meV_per_%_of_biaxial_strain": {"(0 0 1)": {"r²SCAN": 96, "HSE06": 72, "PBEsol": 111}}, "meV_per_%_of_strain_under_uniaxial_stress": {"[1 0 0], [0 1 0]": {"r²SCAN": 0, "HSE06": -8, "PBEsol": 4}, "[1 1 0]": {"r²SCAN": 54, "HSE06": 53, "PBEsol": 58}}}, "classical_rates_with_an_assumed_prefactor_of_1e13_per_s": {"at_400_°C": {"log10_of_hops_per_s": {"r²SCAN": 3.6, "HSE06": 5.6, "PBEsol": 3.7}, "factor_at_1_GPa_of_pressure": {"r²SCAN": 0.098, "HSE06": 0.1, "PBEsol": 0.092}, "range_of_the_methods_in_decades": 2.0}}}, "agreement_of_the_methods": "Each of the defect's volumes and slopes has 3 methods. Of the 8 that aren't close to zero, they differ on the sign of 1 (the uniaxial slope for the barrier on [1 0 0]), and their range is a median 9% of the largest size.", "series_in_r²SCAN": {"hydrostatic_pressure": {"volume_change_%": [-1.5, 0.0, 1.5], "pressure_GPa": [1.79, 0.0, -1.68], "lowest_form": {"mean_distance_from_F_to_its_6_nearest_O_Å": [2.57, 2.578, 2.586]}, "saddle": {"mean_distance_from_F_to_its_2_nearest_La_Å": [2.262, 2.273, 2.283]}, "barrier_eV": [1.491, 1.25, 1.022]}, "biaxial_strain_on_(0 0 1)": {"strain_%": [-2.0, -1.0, 0.0, 1.0, 2.0], "stress_GPa": [-5.02, -2.41, 0.0, 2.2, 4.2], "volume_change_per_unit_strain": 0.73, "lowest_form": {"mean_distance_from_F_to_its_6_nearest_O_Å": [2.543, 2.56, 2.578, 2.595, 2.613]}, "saddle": {"mean_distance_from_F_to_its_2_nearest_La_Å": [2.294, 2.283, 2.273, 2.264, 2.257]}, "barrier_eV": [1.035, 1.148, 1.25, 1.339, 1.411]}, "uniaxial_stress_along_[1 0 0]_unless_another_is_named": {"strain_%": [-1.0, 0.0, 1.0], "stress_GPa": [-0.89, 0.0, 0.87], "volume_change_per_unit_strain": 0.14, "lowest_form": {"mean_distance_from_F_to_its_6_nearest_O_Å": [2.575, 2.578, 2.581]}, "saddle": {"direction": ["[1 1 0]", null, "[1 0 0]"], "mean_distance_from_F_to_its_2_nearest_La_Å": [2.277, 2.273, 2.273]}, "barrier_eV": [1.188, 1.25, 1.232]}}, "run_times": ["r²SCAN relaxation and search for lower states of the perfect supercell, in the DFT code (120 atoms): 177 s on 8 vCPUs (AMD EPYC).", "r²SCAN relaxation and search for lower states, in the DFT code (121 atoms): 152 s on 8 vCPUs (AMD EPYC).", "r²SCAN relaxations and searches for lower states under strain of the perfect supercell, in the DFT code, 4 runs (120 atoms): 315 to 698 s each on 8 vCPUs (AMD EPYC).", "r²SCAN relaxations and searches for lower states under strain, in the DFT code (121 atoms): 1,148 s on 8 vCPUs (AMD EPYC).", "r²SCAN saddle search and search for lower states, in the DFT code (121 atoms): 651 s on 8 vCPUs (AMD EPYC).", "r²SCAN saddle searches and searches for lower states under strain, in the DFT code (121 atoms): 1,951 s on 8 vCPUs (Intel Xeon).", "HSE06 relaxation and search for lower states of the perfect supercell, in the DFT code (120 atoms): 48 s on one H200.", "HSE06 relaxation and search for lower states, in the DFT code (121 atoms): 32 s on one H200.", "HSE06 saddle search and search for lower states, in the DFT code (121 atoms): 30 s on one H200.", "PBEsol relaxation and search for lower states of the perfect supercell, in the DFT code (120 atoms): 154 s on 8 vCPUs (AMD EPYC).", "PBEsol relaxation and search for lower states, in the DFT code (121 atoms): 115 s on 8 vCPUs (AMD EPYC).", "PBEsol saddle search and search for lower states, in the DFT code (121 atoms): 144 s on 8 vCPUs (AMD EPYC)."]}